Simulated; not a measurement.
{"formula": "BiSe", "space_group": "P-3m1", "property": "electric field gradients and quadrupole couplings", "method": {"name": "r²SCAN+rVV10", "program": "dft", "known_error": "In our tests on 74 crystals, 83 quadrupole couplings of various elements lay typically 10% from the measured ones, and within 25% four times in five, though small ones can be far off."}, "notes": ["The gradients are for atoms at rest. Vzz is the tensor's principal value of largest size. A coupling is the size of eQVzz/h, for the isotope's tabulated quadrupole moment Q (Stone, IAEA, INDC(NDS)-0833, 2021, and for Bi arXiv:2503.19488). A site's number counts its element's sites in the structure's order. The gradients are calculated with harder PAW data than usual, which can change the gradients at elements other than Bi by about a tenth.", "Spin–orbit coupling is left out, which can move the gradients at and beside Bi. In our tests it moved some heavy elements' by next to nothing, and Bi's in Bi₂Se₃ by over half."], "caution": "Some of these results are doubtful; see the notes after them.", "values": {"sites": {"Bi1": {"Vzz_1e21_V_per_m2": -2.38, "asymmetry": 0.0, "Vzz_axis": "along c", "isotope": "209Bi", "quadrupole_coupling_size_MHz": 24.2, "highest_NQR_line_MHz": 4.04}, "Bi2": {"Vzz_1e21_V_per_m2": -2.27, "asymmetry": 0.0, "Vzz_axis": "along c", "isotope": "209Bi", "quadrupole_coupling_size_MHz": 23.2, "highest_NQR_line_MHz": 3.86}, "Bi3": {"Vzz_1e21_V_per_m2": 2.92, "asymmetry": 0.0, "Vzz_axis": "along c", "isotope": "209Bi", "quadrupole_coupling_size_MHz": 29.8, "highest_NQR_line_MHz": 4.97}, "Se1": {"Vzz_1e21_V_per_m2": -2.28, "asymmetry": 0.0}, "Se2": {"Vzz_1e21_V_per_m2": -5.74, "asymmetry": 0.0}, "Se3": {"Vzz_1e21_V_per_m2": 5.17, "asymmetry": 0.0}}}, "structure": {"cell": {"a": 4.211, "c": 23.488}, "sites": [["Bi", "2c", 0, 0, 0.1227], ["Bi", "2d", "1/3", "2/3", 0.2838], ["Bi", "2d", "1/3", "2/3", 0.5375], ["Se", "2c", 0, 0, 0.3495], ["Se", "2d", "1/3", "2/3", 0.0584], ["Se", "2d", "1/3", "2/3", 0.7958]], "relaxed_in": "r²SCAN+rVV10", "starting_structure": "a calculated one from the Materials Project"}, "ground_state": {"method": "r²SCAN+rVV10", "program": "dft", "energy_above_hull_meV_per_atom": 5, "magnetic_order": "none"}, "notes_on_the_results": {"notes": ["At Bi1, a coarser mesh of k-points changes the gradient by 12%.", "At Bi2, a coarser mesh of k-points changes the gradient by 10%.", "By Löwdin's projections, Bi1's p orbital along the axis of Vzz holds 0.79 electrons, and the two across it 0.78 each on average; Bi2's p orbital along the axis of Vzz holds 0.80 electrons, and the two across it 0.79 each on average; Bi3's p orbital along the axis of Vzz holds 1.04 electrons, and the two across it 1.01 each on average. These counts move charge from anions to cations, so they compare only between sites with like neighbours, and to about 0.03 electron. So small an imbalance says little about the gradient.", "At Se1, Se2 and Se3, a coarser mesh of k-points may change the gradient by up to a quarter, or by 0.04 × 10²¹ V/m² where it is small.", "The remaining notes are on the crystal's structure and ground state.", "Learned potentials relaxed some other structures of this formula and put them higher, and DFT didn't calculate them, so one may still be lower.", "The ground state's bands, in r²SCAN+rVV10, touch or overlap only slightly, and that functional can close a real gap."]}, "run_times": {"this_property": ["r²SCAN+rVV10 single point with electric field gradients, 2 runs (12 atoms, 800 eV cutoff): 48 s (288 k-points) and 63 s (576 k-points) on 16 vCPUs (AMD EPYC).", "r²SCAN+rVV10 single point (12 atoms, 288 k-points): 21 s on 16 vCPUs (AMD EPYC).", "Together these used 35 vCPU-minutes."]}}